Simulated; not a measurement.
{"formula": "Hf3ZrZnGa11", "space_group": "P4mm", "property": "plasma frequency and Fermi velocity", "method": {"name": "r²SCAN", "program": "The DFT code and BoltzTraP2 26.3.1", "known_error": "In our tests on 28 metals, its plasma frequencies missed the measured ones by 13% in the median and were mostly too high, most of all in the magnets Fe and FeSn, at 1.7 and 2.6 times the measured."}, "notes": ["BoltzTraP2 interpolated the bands from 98 irreducible k-points. The sums over the Fermi surface are at 300 K, without spin–orbit coupling. The plasma frequency is Drude's, unscreened. All electrons are taken to have one mean free path λ, which isn't calculated. Correlations that make electrons heavier are left out."], "values": {"plasma_frequency_eV": 4.49, "rms_fermi_velocity_1e5_m_per_s": 7.56, "resistivity_times_mean_free_path_1e-16_ohm_m2": 20.1, "lowest_plasma_frequency_eV": 3.17, "highest_plasma_frequency_eV": 5.03, "resistivity_times_mean_free_path_along_best_axis_1e-16_ohm_m2": 16.1, "resistivity_times_mean_free_path_along_worst_axis_1e-16_ohm_m2": 39.2}, "structure": {"cell": {"a": 3.941, "c": 17.229}, "sites": [["Hf", "1a", 0, 0, 0], ["Hf", "1a", 0, 0, 0.2343], ["Hf", "1b", 0.5, 0.5, 0.4974], ["Zr", "1b", 0.5, 0.5, 0.7343], ["Zn", "1b", 0.5, 0.5, 0.2386], ["Ga", "1a", 0, 0, 0.4856], ["Ga", "1a", 0, 0, 0.7388], ["Ga", "1b", 0.5, 0.5, 0.9966], ["Ga", "2c", 0.5, 0, 0.1196], ["Ga", "2c", 0.5, 0, 0.3611], ["Ga", "2c", 0.5, 0, 0.6143], ["Ga", "2c", 0.5, 0, 0.8682]], "relaxed_in": "r²SCAN", "starting_structure": "a calculated one, made by putting other elements into a structure from the Materials Project or the Crystallography Open Database and relaxing it with the learned potential PET-OMat"}, "ground_state": {"method": "r²SCAN", "program": "dft", "energy_above_hull_meV_per_atom": 13, "magnetic_order": "none"}, "notes_on_the_results": {"notes": ["The plasma frequency is 5.03 eV in the ab plane and 3.17 along c, with a root mean square of 4.49. On their own k-mesh, these sums have 0.23 states per eV and atom at the Fermi level.", "The resistivity times λ is 16.1 × 10⁻¹⁶ Ω m² in the ab plane and 39.2 along c, with a harmonic mean of 20.1."]}, "run_times": {"this_property": ["r²SCAN single point with band energies, 3 runs (16 atoms, 196 k-points): from 18 s (bands at 98 k-points) to 47 s (bands at 320 k-points) on 16 vCPUs, summing to 1.8 min.", "BoltzTraP2, band interpolation and Boltzmann transport, 2 runs (16 atoms, 7 bands): 6 s (44 irreducible k-points) and 6 s (98 irreducible k-points) on 4 vCPUs (AMD EPYC).", "Together these used 30 vCPU-minutes."]}}